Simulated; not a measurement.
{"formula": "ZnSiAs2", "space_group": "I-42d", "property": "point defect", "of": {"defect": "Si vacancy"}, "method": {"name": "HSE06 supercell at one k-point, with the atoms held where r²SCAN left them after a search in PBEsol, and corrected for its size", "program": "VASP 6.6.1, with our DFT code for the band gap and the permittivities, and pydefect 0.10.1 for the correction", "known_error": "This sort of defect wasn't checked systematically, but donors' levels deeper than 0.1 eV were 0.3 eV from measured ones on average, and anion vacancies' 0.5 eV."}, "notes": ["The remaining notes are on the crystal's structure and ground state.", "The gap in r²SCAN is typically 20 to 30% too narrow, by our tests."], "caution": "Some of these results are doubtful; see the notes after them.", "structure": {"cell": {"a": 5.606, "c": 10.926}, "sites": [["Zn", "4a", 0, 0, 0], ["Si", "4b", 0, 0, 0.5], ["As", "8d", 0.2628, 0.25, 0.125]], "relaxed_in": "r²SCAN", "starting_structure": "a calculated one from the Materials Project"}, "values": {"host_band_gap_eV": 1.77, "stable_charges": [2, 1, 0, -3, -4], "further_charges_may_be_stable": true, "transition_levels": [{"charges": "+2/+1", "above_valence_band_eV": 0.2, "below_conduction_band_eV": 1.57}, {"charges": "+1/0", "above_valence_band_eV": 0.43, "below_conduction_band_eV": 1.34}, {"charges": "0/-3", "above_valence_band_eV": 1.25, "below_conduction_band_eV": 0.51}, {"charges": "-3/-4", "above_valence_band_eV": 1.63, "below_conduction_band_eV": 0.14}]}, "ground_state": {"method": "r²SCAN", "program": "our DFT code", "energy_above_hull_meV_per_atom": 0, "magnetic_order": "none"}, "notes_on_the_results": {"notes": ["Charges from +2 to −4 were calculated, in a supercell of 48 atoms whose images lie 10.4 Å apart. There, at one mean-value k-point, away from Γ, VASP relaxed 42 defect structures with PBEsol, and then, with r²SCAN, the best at each charge that the defect held. A relaxation stops, often at its first step in the second functional, once it is predicted to gain under 4 meV more in the first or 8 meV in the second, and that gain is counted. One that runs out of steps may have up to 50 meV left. The size correction (after Kumagai and Oba) uses a static permittivity of 12.6.", "VASP then ran HSE06 on seven of the defect's structures and on the perfect cell, with the atoms held. Those are the states that were stable in r²SCAN or might become so, and the hybrid hasn't tested any other charge. The valence-band top is the perfect cell's highest level, moved by r²SCAN's step from its k-point to the true top, and the gap of 1.8 eV is HSE06's by our DFT code.", "As the Fermi level rises through the gap, the defect's charge goes from +2 to +1, then 0, then −3, then −4. (+2/+1) lies 0.20 eV above the valence-band top and 1.57 eV below the conduction-band bottom. (+1/0) lies 0.43 eV above the valence-band top and 1.34 eV below the conduction-band bottom. (0/−3) lies 1.25 eV above the valence-band top and 0.51 eV below the conduction-band bottom. It takes more than one electron at once (negative U), and there the charge −1 lies 0.44 eV higher and −2 lies 0.01 eV higher. (−3/−4) lies 1.63 eV above the valence-band top and 0.14 eV below the conduction-band bottom.", "Counting from the valence-band top, the study from r²SCAN's energies, in the same gap, has (+2/+1) at 0.14 eV; (+1/0) at 0.42 eV; (0/−2) at 1.05 eV; (−2/−3) at 1.19 eV; (−3/−4) at 1.59 eV.", "At a charge of −4, its 4 nearest As (at first 2.37 Å away) move about 0.2 Å inwards. At a charge of −3, with one unpaired electron and 58% of the atoms' spin on two As, its 4 nearest As (at first 2.37 Å away) move about 0.2 Å inwards. At a charge of 0, one As atom nearby moves 2.1 Å, into the empty site, and then has 3 As at 2.47 to 2.50 Å. At a charge of +1, with one unpaired electron and 43% of the atoms' spin on one Si, one As atom nearby moves 2.1 Å, into the empty site, and then has 3 As at 2.47 Å. At a charge of +2, one As atom nearby moves 2.1 Å, into the empty site, and then has 3 As at 2.47 Å.", "At a charge of −2 or above, the vacancy's holes can bond the anions around it in many ways. So further starting structures brought those anions together, or moved one towards the empty site. The most promising new structures, if any, were also relaxed in r²SCAN, and count where it finds them clearly lower. A still lower one isn't ruled out. That near the valence-band top, and at so high a charge, (+2/+1) may not lie in the gap at all, given the error of the correction for the cell's size. That near the conduction-band bottom, and at so high a charge, (−3/−4) may not lie in the gap at all, given the error of the correction for the cell's size.", "At a charge of 0, +1 and +2 it has in effect become As on Si's site beside a vacancy of As. No barrier to that change was calculated, so a plain vacancy may persist, with other levels. Only the nearest neighbours are listed, so longer bonds may be left out.", "The study in r²SCAN has these doubts, which the hybrid hasn't tested. With the Fermi level at the conduction-band bottom, Zn on Si's site and a distant vacancy of Zn together cost 2.0 eV less, so there this vacancy may turn into such a pair.", "The charge +1 is stable by only 0.11 eV, which is within this method's error, so it may not be stable at all."]}, "run_times": {"this_property": ["Our DFT code, r²SCAN single point (8 atoms, 75 k-points): 4 s on 4 vCPUs (AMD EPYC).", "Our DFT code, HSE06 single point with band energies (8 atoms, 5×5×5 k-mesh, bands at 3 k-points): 44 s on 16 vCPUs (AMD EPYC).", "Our DFT code, r²SCAN single point with band energies (8 atoms, 5×5×5 k-mesh, bands at 4 k-points): 4 s on 4 vCPUs (AMD EPYC).", "Our DFT code, r²SCAN DFPT Γ-point phonons, permittivity and Born charges with their ground state (8 atoms, 147 k-points, 9×9×9 k-mesh for the density and further k-points of its own for the field's response): 49 s on 16 vCPUs (AMD EPYC).", "pydefect, finite-size charge corrections, 45 runs: 1 to 2 s each on 4 vCPUs, summing to 89 s.", "Its runs, timed or not, include those on the perfect crystal, and the semilocal search for the defect's structures."]}}